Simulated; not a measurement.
{"formula": "C6H8MnO4", "space_group": "C2/c", "property": "surface energy and band edges", "of": {"face": "(1 1 -1)", "termination": "H, with H at 0.08 Å and MnHO at 0.42 Å beneath it as cut"}, "method": {"name": "r²SCAN+rVV10 on a slab, with HSE06 for the band edges that are marked so", "program": "dft", "known_error": "Magnets with a gap are untested, and on ten faces of other crystals ionisation energies were on average 0.8 eV too low in r²SCAN and 0.4 eV off in HSE06, and up to 1.7 and 1.1 too low."}, "notes": ["The slab was started in the crystal's magnetic order, and no other was tried at the face.", "The band edges are the crystal's own, and leave out the face's states in the gap.", "The moments are sizes, for each element's outermost atoms, however deep those lie. Each is within a sphere whose radius is about 0.4 of its atom's shortest bond, so a change in that bond at the face changes the value by that alone.", "The cut breaks 5.0 Mn–O (2.09 to 2.19 Å) bonds per nm², for the two new faces together.", "The slab's atoms weren't shaken in DFT, so any distortion that orders the orbitals at the face may have been missed. In our tests with a U on six faces whose ions have a choice of orbitals, shaking lowered two surface energies, by 12 and 23%.", "The slab is bare and stoichiometric. A learned potential (PET-OMat) chose its cut and starting positions, from which r²SCAN+rVV10 relaxed it, with its middle held. A reconstruction may have been missed.", "The remaining notes are on the crystal's structure and ground state.", "Without a U, the gap in r²SCAN+rVV10 of a compound with moments on an open d shell can be several times too narrow.", "r²SCAN+rVV10 can choose the wrong magnetic order, or give one to a crystal that really has none."], "caution": "Some of these results are doubtful; see the notes after them.", "values": {"surface_energy_J_per_m2": 0.37, "ionisation_energy_eV": 5.11, "electron_affinity_eV": 1.94, "ionisation_energy_hse06_eV": 6.27, "electron_affinity_hse06_eV": 1.21, "gap_at_face_eV": 3.06, "empty_surface_states_below_conduction_bottom_eV": 0.11, "tensile_surface_stress_averaged_over_directions_N_per_m": 0.0, "outer_atoms_move_out_from_slab_middle_A": {"H": 0.17}, "moment_within_spheres_of_topmost_atoms_μB": {"Mn": 4.02}, "their_moment_within_spheres_in_the_crystal_μB": {"Mn": 4.11}}, "structure": {"cell": {"a": 13.629, "b": 11.492, "c": 4.813, "beta": 108.81}, "sites": [["Mn", "4e", 0, 0.0762, 0.25], ["H", "8f", 0.0836, 0.3465, 0.1452], ["H", "8f", 0.1204, 0.3968, 0.8443], ["H", "8f", 0.2029, 0.4196, 0.2097], ["H", "8f", 0.2296, 0.2041, 0.2738], ["C", "8f", 0.1271, 0.1589, 0.8539], ["C", "8f", 0.149, 0.3585, 0.0635], ["C", "8f", 0.2032, 0.2425, 0.0546], ["O", "8f", 0.0987, 0.0708, 0.9711], ["O", "8f", 0.0957, 0.1801, 0.5837]], "relaxed_in": "r²SCAN+rVV10", "starting_structure": "a measured one from the Crystallography Open Database", "slab": {"atoms": 190, "thickness_A": 22.2, "surface_cell": {"a": 8.91, "b": 9.03, "gamma": 88.0}}}, "ground_state": {"method": "r²SCAN+rVV10", "program": "dft", "energy_above_hull_meV_per_atom": 103, "magnetic_order": "antiferromagnetic"}, "notes_on_the_results": {"notes": ["Relaxing moves O atoms by up to 1.5 Å, so the values are of a face that has rearranged, and may no longer end as it was cut.", "The surface stress isn't converged with thickness: a thinner slab gives -0.2 N/m."]}, "run_times": {"this_property": ["The learned potential PET-OMat, first guess at the structure, which DFT may not use (38 atoms): 14 s on 4 vCPUs (AMD EPYC).", "The learned potential PET-OMat, screening and relaxations of candidate slabs, 6 runs: from 12 s (at most 96 atoms) to 19 min (at most 200 atoms, 10 faces) on 16 vCPUs (AMD EPYC), summing to 40 min.", "r²SCAN+rVV10 relaxation in a fixed cell, 6 runs (spin-polarised, cell with vacuum): from 71 s (76 atoms, 8 k-points, 7 steps) to 8.4 min (190 atoms, 4 k-points, 16 steps) on 16 vCPUs (AMD EPYC), summing to 20 min.", "r²SCAN+rVV10 single point, 12 runs (spin-polarised): from 20 s (76 atoms, 3 k-points, cell with vacuum) to 2.5 min (190 atoms, 9 k-points, cell with vacuum) on 16 vCPUs (AMD EPYC), summing to 10 min.", "r²SCAN+rVV10 single point with band energies, 5 runs (spin-polarised): from 11 s (38 atoms, 24 k-points, bands at 1 k-point) to 4.5 min (190 atoms, 9 k-points, bands at 17 k-points, cell with vacuum) on 16 vCPUs (AMD EPYC), summing to 11 min.", "HSE06 single point with band energies (38 atoms, 18 k-points, bands at 5 k-points, spin-polarised): 56 s on 16 vCPUs (AMD EPYC).", "HSE06 single point, 3 runs (spin-polarised, cell with vacuum): from 87 s (76 atoms, 3 k-points) to 4.2 min (114 atoms, 4 k-points) on 16 vCPUs (AMD EPYC), summing to 8.7 min.", "Together these used 24 vCPU-hours.", "These runs were for 3 cuts of its faces together."]}}